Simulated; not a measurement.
{"series": "β-hydride elimination, as the face changes (reaction: C(CH₃)₃* → H* + CH₂C(CH₃)₂(g); crystal: GaAs; cover of the other sites: none; other atom's group: nothing)", "what_changes": "the face", "about": "These values are gathered from the members' own records, and the series may have further members that aren't given here. A pair of members is compared in the methods that have both. The methods disagree on it if two put it in opposite orders, each by more than any stated margin, and it's otherwise too close to tell if one is within that margin. Signs are counted likewise. A percentage is null where the mean size is within the margin. Agreement between methods doesn't show that they're right.", "quantities": [{"quantity": "the barrier from the lowest earlier minimum on the surface to the saddle, in eV", "methods_and_checks": ["Plane-wave PAW DFT on slabs in the DFT code, with no zero-point terms. A learned potential proposed the structures, r²SCAN+rVV10 converged them, and any other method is a single point on those. Too few measurements were found to check this sort of step. Against 2 barriers to ethylene's leaving from ethyl groups on Si(001), with and without Ge, with zero-point terms added and the lowest of our mechanisms for each, r²SCAN+rVV10 was off by 0.06 eV on average (3% of their mean size), and too high in 1. On the same structures the error was 0.17 eV (9%) in HSE06-D3(BJ), 0.16 eV (8%) in rev-vdW-DF2, 0.59 eV (31%) in RPBE. Both references rest on desorption peaks with an assumed prefactor, and are uncertain by about 15%. RPBE has no dispersion term, so can put a state that dispersion binds, as it does a large adsorbed molecule, far too high. The methods' agreement is therefore also counted without it."], "members": [{"member": "(001)-c(4×4)α, at the two atoms of one dimer (Ga–C(CH₃)₃ and bare As)", "note": "Its own record lists a doubt.", "r²SCAN+rVV10": 1.79, "HSE06-D3(BJ)": 1.86, "rev-vdW-DF2": 1.72, "RPBE": 1.81}, {"member": "(001)-c(4×4)β, at the two atoms of one dimer (As–C(CH₃)₃ and bare As)", "note": "Only a part of the step has a saddle."}, {"member": "(001)-β2(2×4), at the two atoms of one dimer (As–C(CH₃)₃ and bare As)", "note": "Only a part of the step has a saddle."}, {"member": "(110), at two bonded surface atoms (Ga–C(CH₃)₃ and bare As)", "note": "Only a later part of the step has a saddle."}, {"member": "(111)A-2×2, at two bonded surface atoms (Ga–C(CH₃)₃ and bare As)", "r²SCAN+rVV10": 1.93, "HSE06-D3(BJ)": 1.83, "rev-vdW-DF2": 2.1, "RPBE": 2.17}, {"member": "(111)B-2×2, at two atoms of one trimer (As–C(CH₃)₃ and bare As)", "note": "Its own record lists a doubt.", "r²SCAN+rVV10": 1.31, "HSE06-D3(BJ)": 1.44, "rev-vdW-DF2": 1.22, "RPBE": 0.87}], "agreement": {"margin": 0.03, "all methods but RPBE": {"on_each_member's_sign": {"agree": 3, "disagree": 0}, "on_each_pair's_order": {"agree": 2, "disagree": 0, "too_close_to_tell": 1}}, "all methods": {"on_each_member's_sign": {"agree": 3, "disagree": 0}, "on_each_pair's_order": {"agree": 2, "disagree": 0, "too_close_to_tell": 1}}, "HSE06-D3(BJ) against r²SCAN+rVV10": {"on_each_member's_sign": {"agree": 3, "disagree": 0}, "on_each_pair's_order": {"agree": 2, "disagree": 0, "too_close_to_tell": 1}, "mean_difference": 0.0333, "mean_absolute_difference_as_percent_of_the_mean_size": 6.0, "mean_absolute_difference_in_changes_between_members_as_percent_of_their_mean_size": 37.1}, "rev-vdW-DF2 against r²SCAN+rVV10": {"on_each_member's_sign": {"agree": 3, "disagree": 0}, "on_each_pair's_order": {"agree": 3, "disagree": 0}, "mean_difference": 0.00333, "mean_absolute_difference_as_percent_of_the_mean_size": 6.6, "mean_absolute_difference_in_changes_between_members_as_percent_of_their_mean_size": 41.9}, "RPBE against r²SCAN+rVV10": {"on_each_member's_sign": {"agree": 3, "disagree": 0}, "on_each_pair's_order": {"agree": 3, "disagree": 0}, "mean_difference": -0.06, "mean_absolute_difference_as_percent_of_the_mean_size": 13.9, "mean_absolute_difference_in_changes_between_members_as_percent_of_their_mean_size": 109.7}}}, {"quantity": "the largest rise on the whole way from the reactants to the products, any desorption included, in eV", "methods_and_checks": ["Plane-wave PAW DFT on slabs in the DFT code, with no zero-point terms. A learned potential proposed the structures, r²SCAN+rVV10 converged them, and any other method is a single point on those. Too few measurements were found to check this sort of step. Against 2 barriers to ethylene's leaving from ethyl groups on Si(001), with and without Ge, with zero-point terms added and the lowest of our mechanisms for each, r²SCAN+rVV10 was off by 0.06 eV on average (3% of their mean size), and too high in 1. On the same structures the error was 0.17 eV (9%) in HSE06-D3(BJ), 0.16 eV (8%) in rev-vdW-DF2, 0.59 eV (31%) in RPBE. Both references rest on desorption peaks with an assumed prefactor, and are uncertain by about 15%. RPBE has no dispersion term, so can put a state that dispersion binds, as it does a large adsorbed molecule, far too high. The methods' agreement is therefore also counted without it."], "members": [{"member": "(001)-c(4×4)α, at the two atoms of one dimer (Ga–C(CH₃)₃ and bare As)", "note": "Its own record lists a doubt.", "r²SCAN+rVV10": 1.79, "HSE06-D3(BJ)": 1.86, "rev-vdW-DF2": 1.72, "RPBE": 1.81}, {"member": "(001)-c(4×4)β, at the two atoms of one dimer (As–C(CH₃)₃ and bare As)", "note": "Its own record lists a doubt. One of its bonds parts where no saddle was located, so its value may be too low.", "r²SCAN+rVV10": 1.36, "HSE06-D3(BJ)": 1.44, "rev-vdW-DF2": 1.35, "RPBE": 0.96}, {"member": "(001)-β2(2×4), at the two atoms of one dimer (As–C(CH₃)₃ and bare As)", "note": "Its value was withheld."}, {"member": "(110), at two bonded surface atoms (Ga–C(CH₃)₃ and bare As)", "note": "Only a later part of the step has a saddle."}, {"member": "(111)A-2×2, at two bonded surface atoms (Ga–C(CH₃)₃ and bare As)", "r²SCAN+rVV10": 1.93, "HSE06-D3(BJ)": 1.83, "rev-vdW-DF2": 2.1, "RPBE": 2.17}, {"member": "(111)B-2×2, at two atoms of one trimer (As–C(CH₃)₃ and bare As)", "note": "Its own record lists a doubt.", "r²SCAN+rVV10": 1.31, "HSE06-D3(BJ)": 1.44, "rev-vdW-DF2": 1.22, "RPBE": 0.87}], "agreement": {"margin": 0.03, "all methods but RPBE": {"on_each_member's_sign": {"agree": 4, "disagree": 0}, "on_each_pair's_order": {"agree": 4, "disagree": 0, "too_close_to_tell": 2}}, "all methods": {"on_each_member's_sign": {"agree": 4, "disagree": 0}, "on_each_pair's_order": {"agree": 4, "disagree": 0, "too_close_to_tell": 2}}, "HSE06-D3(BJ) against r²SCAN+rVV10": {"on_each_member's_sign": {"agree": 4, "disagree": 0}, "on_each_pair's_order": {"agree": 4, "disagree": 0, "too_close_to_tell": 2}, "mean_difference": 0.045, "mean_absolute_difference_as_percent_of_the_mean_size": 5.9, "mean_absolute_difference_in_changes_between_members_as_percent_of_their_mean_size": 30.6}, "rev-vdW-DF2 against r²SCAN+rVV10": {"on_each_member's_sign": {"agree": 4, "disagree": 0}, "on_each_pair's_order": {"agree": 6, "disagree": 0}, "mean_difference": 0.0, "mean_absolute_difference_as_percent_of_the_mean_size": 5.3, "mean_absolute_difference_in_changes_between_members_as_percent_of_their_mean_size": 36.7}, "RPBE against r²SCAN+rVV10": {"on_each_member's_sign": {"agree": 4, "disagree": 0}, "on_each_pair's_order": {"agree": 6, "disagree": 0}, "mean_difference": -0.145, "mean_absolute_difference_as_percent_of_the_mean_size": 17.2, "mean_absolute_difference_in_changes_between_members_as_percent_of_their_mean_size": 107.4}}}, {"quantity": "the reaction energy, in eV", "methods_and_checks": ["Plane-wave PAW DFT on slabs in the DFT code, with no zero-point terms. A learned potential proposed the structures, r²SCAN+rVV10 converged them, and any other method is a single point on those. Too few measurements were found to check this sort of step. Against 2 barriers to ethylene's leaving from ethyl groups on Si(001), with and without Ge, with zero-point terms added and the lowest of our mechanisms for each, r²SCAN+rVV10 was off by 0.06 eV on average (3% of their mean size), and too high in 1. On the same structures the error was 0.17 eV (9%) in HSE06-D3(BJ), 0.16 eV (8%) in rev-vdW-DF2, 0.59 eV (31%) in RPBE. Both references rest on desorption peaks with an assumed prefactor, and are uncertain by about 15%. RPBE has no dispersion term, so can put a state that dispersion binds, as it does a large adsorbed molecule, far too high. The methods' agreement is therefore also counted without it."], "members": [{"member": "(001)-c(4×4)α, at the two atoms of one dimer (Ga–C(CH₃)₃ and bare As)", "note": "Its own record lists a doubt. The program warned of one of its states in HSE06-D3(BJ).", "r²SCAN+rVV10": 1.43, "HSE06-D3(BJ)": 1.55, "rev-vdW-DF2": 1.31, "RPBE": 0.62}, {"member": "(001)-c(4×4)β, at the two atoms of one dimer (As–C(CH₃)₃ and bare As)", "note": "Its own record lists a doubt.", "r²SCAN+rVV10": 1.3, "HSE06-D3(BJ)": 1.41, "rev-vdW-DF2": 1.16, "RPBE": 0.3}, {"member": "(001)-β2(2×4), at the two atoms of one dimer (As–C(CH₃)₃ and bare As)", "note": "Its own record lists a doubt.", "r²SCAN+rVV10": 1.46, "HSE06-D3(BJ)": 1.57, "rev-vdW-DF2": 1.31, "RPBE": 0.55}, {"member": "(110), at two bonded surface atoms (Ga–C(CH₃)₃ and bare As)", "note": "Its own record lists a doubt.", "r²SCAN+rVV10": 1.12, "HSE06-D3(BJ)": 1.26, "rev-vdW-DF2": 1.0, "RPBE": 0.24}, {"member": "(111)A-2×2, at two bonded surface atoms (Ga–C(CH₃)₃ and bare As)", "r²SCAN+rVV10": 1.38, "HSE06-D3(BJ)": 1.49, "rev-vdW-DF2": 1.26, "RPBE": 0.54}, {"member": "(111)B-2×2, at two atoms of one trimer (As–C(CH₃)₃ and bare As)", "note": "Other bonds changed too, so its value isn't this step's."}], "agreement": {"margin": 0.03, "all methods but RPBE": {"on_each_member's_sign": {"agree": 5, "disagree": 0}, "on_each_pair's_order": {"agree": 9, "disagree": 0, "too_close_to_tell": 1}}, "all methods": {"on_each_member's_sign": {"agree": 5, "disagree": 0}, "on_each_pair's_order": {"agree": 8, "disagree": 0, "too_close_to_tell": 2}}, "HSE06-D3(BJ) against r²SCAN+rVV10": {"on_each_member's_sign": {"agree": 5, "disagree": 0}, "on_each_pair's_order": {"agree": 9, "disagree": 0, "too_close_to_tell": 1}, "mean_difference": 0.118, "mean_absolute_difference_as_percent_of_the_mean_size": 8.8, "mean_absolute_difference_in_changes_between_members_as_percent_of_their_mean_size": 8.6}, "rev-vdW-DF2 against r²SCAN+rVV10": {"on_each_member's_sign": {"agree": 5, "disagree": 0}, "on_each_pair's_order": {"agree": 9, "disagree": 0, "too_close_to_tell": 1}, "mean_difference": -0.13, "mean_absolute_difference_as_percent_of_the_mean_size": 9.7, "mean_absolute_difference_in_changes_between_members_as_percent_of_their_mean_size": 9.9}, "RPBE against r²SCAN+rVV10": {"on_each_member's_sign": {"agree": 5, "disagree": 0}, "on_each_pair's_order": {"agree": 8, "disagree": 0, "too_close_to_tell": 2}, "mean_difference": -0.888, "mean_absolute_difference_as_percent_of_the_mean_size": 66.4, "mean_absolute_difference_in_changes_between_members_as_percent_of_their_mean_size": 55.6}}}]}